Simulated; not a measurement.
{"material": "amorphous SiO₂/largely crystalline HfO₂ with an oxide layer of 75% Nb and 25% Sc", "family": "dipole layers between amorphous silica and largely crystalline hafnia", "design": {"dopant": "Sc", "codopant": "Nb", "share": 75}, "added_cations_1e14_per_cm2": {"Nb": 5.44, "Sc": 1.81}, "method": "Learned potentials made this structure. NEP89 quenched the two films, and PET-MAD relaxed them, and then, with every mass set to 25 u, melted the middle of the stack at 5000 K, held it at 3200 K for 4.5 ps, cooled it to 1400 K in 9 ps and then to 100 K, and relaxed it. r²SCAN in our DFT code at 500 eV (PAW, Γ point, dipole correction) then relaxed it for up to 12 steps, towards 0.12 eV/Å. Atoms tagged 0 stayed where the potentials put them, and those tagged 2 moved as one body. The undoped stacks' and crystalline oxides' values were calculated beforehand in our DFT code, with the same PAW files. A threshold shift is the vacuum step of a blank, which is the same stack with a layer of HfO₂, less this stack's.", "check_against_measurements": {"summary": "This method missed its check against measured shifts twice. At first, against the stack with no layer, only three of La, Al, Y, Mg and Sc had the right sign, where four were asked. The blank was brought in after that, and Ti, Ta, Sr and three lanthanides were tried, the last with Y standing in for them in the melt. Differences between layers were then 0.32 V off (root mean square), where 0.25 was allowed and predicting no change gives 0.44. Against the blank, ten of the 11 shifts were too negative, and two of the three measured as positive weren't reproduced. The most negative shift was about twice the largest reported for it, and for the four new elements with negative measured shifts, differences were no better than predicting none. So the check supports a large change's direction, and not its size. Most measured doses are unknown, and two values are inferred from abstracts. The other elements, and the gap, thickness and energy, are unchecked.", "properties": {"threshold shift": {"bar": "missed, with differences between layers 0.32 V off, where 0.25 was allowed and predicting no change gives 0.44, and two of three measured positive shifts not reproduced", "least_change_taken_as_resolved": "0.75 V"}}}, "limits": "There is no silicon channel, gate metal or fixed charge, and the layer was put at the interface by hand. The potentials have no explicit long-range electrostatics. PET-MAD's energies favour large dipoles more than r²SCAN's do, so it probably exaggerates differences between layers. The slab's free faces can set its gap. The melt's height is fixed by an assumed volume for each oxide, which the added thickness mostly repeats.", "zero_of_the_shifts": "The blank only adds HfO₂ to HfO₂, which should shift nothing, yet its vacuum step lies 0.26 ± 0.05 V from that of the stack with no layer, for an unknown cause. So the zero of these shifts is unsure by about that much, and those from the blank were mostly more negative than the measured ones. This layer's mean shift is negative from the blank and positive from the stack with no layer, so the calculation doesn't show which way it moves a threshold.", "cells": 126, "threshold_shift_V": {"mean": -0.205, "standard_error": 0.066}, "added_thickness_angstrom": {"mean": 3.042, "standard_error": 0.023}, "slab_gap_r2SCAN_plus_HSE06_opening_eV": {"mean": 4.148, "standard_error": 0.042}, "energy_per_cation_from_crystalline_oxide_eV": {"mean": 0.061, "standard_error": 0.031}, "single_cells_shifts_V": [-0.1, -0.27, 0.16, -0.86, -0.23, 1.4, 0.76, -0.81, -0.84, 0.1, 0.01, -0.48, -0.56, 0.37, -0.27, -1.62, -0.14, -0.39, 0.29, 0.18, 1.59, 0.15, -0.2, -0.79, 1.43, -0.58, 0.27, -0.64, 0.87, -2.14, -0.74, 0.57, -0.53, -0.45, -0.26, -0.95, -0.32, 0.11, -0.8, 0.8, 0.19, 1.0, -0.6, 0.44, 0.23, 0.06, 0.25, 0.34, -0.06, -1.93, -1.22, 0.41, 1.82, 0.4, 0.31, -0.01, 0.48, -1.33, -0.58, 0.29, -0.99, -0.59, -0.9, -0.78, -1.63, -0.02, 0.21, 0.41, -0.24, 1.0, -0.61, -0.98, -0.13, -0.29, -0.0, -0.2, -0.54, -0.56, 0.07, 2.16, -0.48, 1.0, 0.28, -0.3, -1.15, 0.56, -0.33, -0.53, -0.01, -0.71, 0.45, -2.02, 0.26, 0.32, -1.88, -0.87, -0.68, -0.21, -0.91, -0.62, 0.31, -0.89, 0.52, 0.11, -0.13, -0.5, 0.08, -0.18, 0.12, -1.3, -0.41, 0.6, -0.21, -0.58, -0.19, -0.28, -0.56, -0.92, -0.62, -0.01, 0.44, -0.97, -1.01, -1.06, -0.41, 0.15], "report": "Means over 126 cells, each ± its standard error. Learned potentials melted, quenched and relaxed them, and r²SCAN relaxed their middles further.\nLeft out: 2 because an atom of the melt reached an outer face.\nThreshold shift from the blank: −0.20 ± 0.07 V. Single cells scatter by 0.74 V, with quartiles of −0.62, −0.21 and +0.26 V.\nThat is a dipole of −0.07 ± 0.02 D for each added cation, counted positive where the hafnia's side is positive.\nFrom the stack with no layer, the shift would be +0.06 ± 0.07 V. The check against measurements didn't settle which zero is better. The two zeros give opposite signs here.\nFormal ionic charges on the same atoms, with no electronic screening, would give −0.32 ± 0.35 V from the blank.\nIn 4 of the cells, HSE06 at fixed atoms moves the shift by −0.01 ± 0.01 V. That isn't included.\nNo measured shift was compared for Nb.\nMeasured with Sc alone, in other stacks: −0.05 V for a whole film of its oxide, with fixed charge taken out (Adachi et al., ECS Transactions 11(4), 157, 2007).\nNb: effective coordination number 4.7, with Nb–O bonds of 1.92 Å. Of its oxygens, 23% also bind Si and 56% Hf. Its depths have a standard deviation of 1.7 Å.\nSc: effective coordination number 4.8, with Sc–O bonds of 2.07 Å. Of its oxygens, 27% also bind Si and 51% Hf. Its depths have a standard deviation of 2.0 Å.\nAgainst the stack with no layer, Si–O–Si bridges change by −0.7 ± 0.2 a cell, and oxygens on just one Si by +1.6 ± 0.4. Against the blank, whose HfO₂ itself opens about two bridges, they change by +1.3 ± 0.2 and −2.6 ± 0.4.\nThickness added to the stack with no layer: +3.04 ± 0.02 Å. The melt was held 2.94 Å taller, by an assumed 40.6 Å³ for each added cation with its oxygen, so this thickness mostly repeats an input.\nGap of the whole slab: 4.15 ± 0.04 eV, against 5.09 in the blank. It is r²SCAN's mean of 3.07 eV, plus the 1.08 eV that HSE06 adds in 4 of the cells.\nIn r²SCAN the highest filled state lies 95% on O, with 44% in the two unmelted outer layers. In r²SCAN the lowest empty state lies 62% on Nb, 32% on O, with 2% in the two unmelted outer layers. A state's shares are as our DFT code divides it among the atoms, and another division would give other shares.\nEnergy to take in a cation from Nb₂O₅ (space group 15, relaxed in r²SCAN in VASP) and Sc₂O₃ (space group 206, relaxed in r²SCAN in VASP): +0.06 ± 0.03 eV. It includes what the fast quench leaves in the glass.\nr²SCAN's root mean square force on the melted atoms was 0.18 eV/Å before it relaxed them. The largest force left in a cell has a median of 0.10 eV/Å, and is at most 1.98.", "run_times": ["melt and quench of 2 cells with the learned potential PET-MAD, 64 runs (170 atoms): 2,147 to 6,907 s each on 4 vCPUs (AMD EPYC, Intel Xeon).", "r²SCAN relaxation in our DFT code, 126 runs (170 atoms): 148 to 974 s each on 16 vCPUs (AMD EPYC, Intel Xeon).", "HSE06 single point in our DFT code, 4 runs (170 atoms): 543 to 800 s each on 16 vCPUs (AMD EPYC, Intel Xeon)."]}